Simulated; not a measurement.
{"formula": "Eu9MgB20O41S2", "space_group": "P6_3/m", "property": "relaxed structure and ground state", "method": {"name": "PBEsol", "program": "dft", "in_general": "The crystal is relaxed with density functional theory in a plane-wave PAW code, using PBEsol, a GGA functional, with spin. DFT starts from a learned potential's guess (PET-MAD or PET-OMat) where that lies near the starting structure, and from the starting structure too where the guess goes far. A few collinear magnetic orders are tried wherever a moment survives, and the relaxation keeps the starting symmetry unless such an order lowers it. All this is at 0 K, for perfectly ordered crystals, without zero-point energy, spin–orbit coupling, a Hubbard U or long-range dispersion forces.", "caveats": ["PBEsol puts Eu's filled 4f levels too high, which narrows the gap of a compound of divalent Eu or closes it, and its volume can be 10% too small.", "The ground state's runs didn't search the filling of the open d or f shell, so a state of lower energy, perhaps with a gap, may have been missed."]}, "notes": ["PBEsol puts Eu's filled 4f levels too high, which narrows the gap of a compound of divalent Eu or closes it, and its volume can be 10% too small."], "caution": "Some of these results are doubtful; see the notes after them.", "structure": {"cell": {"a": 8.24, "c": 24.954}, "sites": [["Eu", "6h", 0.0831, 0.3156, 0.25], ["Eu", "12i", 0.1078, 0.7675, 0.6017], ["Mg", "2b", 0, 0, 0], ["B", "4f", "1/3", "2/3", 0.5285], ["B", "12i", 0.1363, 0.5, 0.7], ["B", "12i", 0.1342, 0.7278, 0.0396], ["B", "12i", 0.1451, 0.6289, 0.1347], ["O", "4f", "1/3", "2/3", 0.5862], ["O", "6h", 0.4165, 0.3902, 0.25], ["O", "12i", 0.0276, 0.3957, 0.6548], ["O", "12i", 0.0787, 0.8535, 0.0537], ["O", "12i", 0.1174, 0.5935, 0.0758], ["O", "12i", 0.1776, 0.6956, 0.6968], ["O", "12i", 0.1845, 0.4808, 0.1529], ["O", "12i", 0.201, 0.7298, 0.5113], ["S", "4e", 0, 0, 0.1829]], "relaxed_in": "PBEsol", "starting_structure": "a measured one from the Crystallography Open Database", "before_relaxation": {"space_group": "P6_3/m", "cell": {"a": 8.271, "c": 24.919}, "sites": [["Eu", "6h", 0.0898, 0.3155, 0.25], ["Eu", "12i", 0.1081, 0.7729, 0.6038], ["Mg", "2b", 0, 0, 0], ["B", "4f", "1/3", "2/3", 0.5313], ["B", "12i", 0.1357, 0.5019, 0.6999], ["B", "12i", 0.1386, 0.7328, 0.0377], ["B", "12i", 0.1447, 0.628, 0.1318], ["O", "4f", "1/3", "2/3", 0.5886], ["O", "6h", 0.4254, 0.3911, 0.25], ["O", "12i", 0.0259, 0.3968, 0.6538], ["O", "12i", 0.0858, 0.8592, 0.0527], ["O", "12i", 0.1127, 0.5926, 0.0728], ["O", "12i", 0.1796, 0.6971, 0.6939], ["O", "12i", 0.1845, 0.4806, 0.1484], ["O", "12i", 0.2042, 0.734, 0.5132], ["S", "4e", 0, 0, 0.1711]]}}, "values": {"volume_Å3_per_atom": 10.05, "density_g_per_cm3": 5.27, "formation_energy_eV_per_atom": -2.732, "band_gap_eV": 0.0, "magnetic_order": "ferromagnetic", "net_spin_moment_μB_per_formula_unit": 57.0, "largest_atomic_spin_moment_μB": 6.32}, "measured": ["The calculation began from the structure of COD 4127432 (Chi et al., Journal of the American Chemical Society, 2019, doi:10.1021/jacs.9b04627)."], "notes_on_the_results": {"notes": ["Relaxed Eu₉MgB₂₀O₄₁S₂: space group P6_3/m, 146 atoms in the primitive cell, 10.05 Å³ per atom, 5.27 g/cm³", "Neighbours: Eu1 has 6 O at 2.49 to 2.77 Å and 2 S at 2.87 Å [3 more O at 3.37 to 3.41 Å]. Eu2 has 8 O at 2.36 to 2.68 Å and 1 S at 3.20 Å [2 more O at 3.09 to 3.25 Å]. Mg has 6 O at 2.11 Å [MgO₆ octahedron, angles 84 to 96°]. B1, B2 and B4 have 4 O at 1.42 to 1.49 Å. B3 has 3 O (1 at 1.37 and 2 at 1.38 Å). O1 has 1 B at 1.44 Å and 3 Eu at 2.42 Å. O2, O6 and O7 have 2 B at 1.47 to 1.49 Å (112 to 126° apart) and 2 Eu at 2.49 to 2.77 Å. O3 and O8 have 2 B at 1.38 to 1.49 Å (128 to 130° apart) and 1 Eu at 2.36 to 2.45 Å. O4 has 1 B at 1.37 Å, 1 Mg at 2.11 Å and 2 Eu at 2.44 and 2.54 Å. O5 has 2 B at 1.38 and 1.49 Å (123° apart) and 1 Eu at 2.68 Å. S has 6 Eu (3 at 2.87 and 3 at 3.20 Å). The shortest Eu–B distance is 2.98 Å, Eu–Mg 3.55 Å and Eu–Eu 3.95 Å.", "DFT ends in this structure both from the starting structure and from a learned potential's guess.", "Formation energy: −2.732 eV per atom, from bcc Eu (space group Im-3m, antiferromagnetic in PBEsol), hcp Mg (space group P6_3/mmc), α-rhombohedral B (space group R-3m), O₂ molecules and orthorhombic S₈ (space group Fddd).", "A moment of about 6 μB marks Eu as trivalent, or nearly so. The real trivalent ion has no moment in its ground state, since its orbital moment, which is left out here, cancels its spin. Functionals also tend to put its one empty majority-spin 4f level too low, which can make a gap far too narrow.", "Magnetism: undecided, since a doubled cell would be over our limit of 160 atoms, and so no order that alternates from cell to cell was tried. The results here are for the lowest order that was found without doubling the cell, which is ferromagnetic, with a net moment of 57.00 μB per formula unit (μ₀M = 0.905 T). There too, the lowest states are too close to rank with confidence. The pairs that S bridges at over 140° are Eu–S–Eu at 5.97 Å (158°). The moments within atomic spheres, whose radii are about 0.4 of each atom's shortest bond and so grow with it, are Eu1 6.32, Eu2 6.17, O1 −0.04, S −0.18 μB.", "This is the lowest state found from 77 collinear starts. On the structure relaxed from parallel spins, rougher runs with fewer k-points give the states these energies in meV per Eu, by the share of pairs that are opposed: parallel, 0; none of Eu1–Eu2 at 3.95 Å, none of Eu1–Eu1 at 4.04 Å, all of Eu2–Eu2 at 5.65 Å and none of Eu1–Eu2 at 5.97 Å, +0.7; 1/4 of Eu1–Eu2 at 3.95 Å, none of Eu1–Eu1 at 4.04 Å, half of Eu2–Eu2 at 5.65 Å and 1/4 of Eu1–Eu2 at 5.97 Å, +4.0; all of Eu1–Eu2 at 3.95 Å, none of Eu1–Eu1 at 4.04 Å, none of Eu2–Eu2 at 5.65 Å and all of Eu1–Eu2 at 5.97 Å, +15.2. With the full k-points, and relaxed only where that promised a gain, the best other state lies 0.7 meV per Eu higher. The list leaves out further states, from +6.7 up.", "Band gap (PBEsol): none, or under 0.05 eV. Its Fermi level lies about 0.1 eV below a gap of about 2.8 eV, with 12 holes between them for every 146 atoms. The density of states at the Fermi level, averaged over about 0.1 eV, is 1.13 per eV per atom. Its spin polarisation is 100%, in favour of the majority spin. It is a half-metal: the minority spin has a gap of 4.11 eV, with the Fermi level 0.77 eV above the gap's lower edge."], "on_the_method": {"caveats": ["A moment of about 6 μB marks Eu as trivalent, or nearly so. The real trivalent ion has no moment in its ground state, since its orbital moment, which is left out here, cancels its spin. Functionals also tend to put its one empty majority-spin 4f level too low, which can make a gap far too narrow."]}}, "run_times": {"this_calculation": ["The learned potential PET-OMat, first guess at the structure, which DFT may not use (146 atoms): 31 s on 4 vCPUs (AMD EPYC).", "PBEsol single point, 82 runs (146 atoms, spin-polarised): from 32 s (9 k-points) to 13 min (32 k-points, light settings) on 16 vCPUs, summing to 7.2 h.", "PBEsol relaxation, 2 runs (146 atoms, spin-polarised): 4.0 min (32 k-points, 6 steps) and 6.7 min (50 k-points, 7 steps) on 16 vCPUs (AMD EPYC).", "PBEsol single point with band energies, 2 runs (146 atoms, 72 k-points, spin-polarised): 4.6 min (bands at 25 k-points) and 7.0 min (bands at 48 k-points) on 16 vCPUs (AMD EPYC).", "Together these used 121 vCPU-hours."]}}